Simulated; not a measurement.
{"subject": "A step of wet etching: the Al–N bond of AlCl₂(H₂O)–NH₂, attacked in water by HF, with 3 further water molecules", "context": "The cluster is a free molecule that stands for one site of AlN, with no lattice to hold it. A metal starts with at most four neighbours here, fewer than it has in many solids, and so may react far more easily than its film. Its levels include its uptake of water, which is taken to be fast, so they aren't like for like with a nonmetal's. It can take up only the case's own few waters, which it shares with any second metal, so it may still have too few. The etchant is met in dilute HF. Clusters and etchants are crossed systematically, so this needn't be a workable etch, and one step's rate isn't a film's etch rate.", "cluster_smiles": "[OH2]->[Al:1]([Cl])([Cl])[NH2:2]", "etchant_smiles": "[FH:3]", "numbered_atoms": "1 is the centre, 2 leaves it, and 3 or an atom like it attacks. Protons on N, O, S and halogens are free to move, so the names are of the starting forms.", "total_charge": 0, "method": {"search": "A learned potential (OrbMol-v2), with a correction for the solvent that we fitted to DFT, searched at random for the complexes, intermediates and saddles, with protons passing directly or by way of the other molecules. It kept only paths on which the named etchant breaks the named bond, though a water may bind the centre too, and which leave the cluster's other bonds whole. So an attack by another of the molecules, on another bond or on a capping group may be faster. Most of that search ran on a quicker network that we taught to copy the potential, which then refined the lowest. A second search tried more of the waters on each metal, and other ways of sharing them and their protons, at the minima and saddles of the likelier paths, and a third did so again at those that then seemed to decide the barrier. DFT converged those that seemed clearly lower, and ωB97M-V chose among them. B3LYP-D4 binds each of a metal's ligands about 10 kJ/mol more weakly than ωB97M-V. That, and its liking for H₃O⁺, were then allowed for in choosing those forms, the paths and the side wells. All structures are closed shells, so no path by way of radicals, or of the solid's own electrons and holes, was searched.", "structures_and_vibrations": "B3LYP-D4 in PySCF, in a C-PCM continuum of water with SMD's radii (but at least 2 Å for metals), then converged the lowest candidates, followed each saddle downhill to both its ends by relaxations in short steps, and gave the vibrations, by differences of its forces. Its basis is def2-SVP on H to F, and def2-TZVP on heavier atoms without the main groups' f functions, with diffuse functions on N, chalcogens and halogens. Every structure, vibration and energy here is from DFT or beyond. ", "energies": "Final energies are single points by PySCF, in the def2-TZVPD basis with density fitting, in SMD's continuum of water at 25 °C, with SMD18's radii for Br and I and at least 2 Å for each metal. Elements past Kr have def2's scalar-relativistic core potentials, and there is no other relativity, no spin–orbit coupling and no counterpoise correction. The second continuum is C-PCM, with 1.2 times the van der Waals radii (1.32 Å for H, and at least 2.4 Å for metals) and no surface tensions. The values in a vacuum are on the same structures. There most ions with two or more negative charges don't bind their last electrons, which only the basis holds in. CCSD(T) is a composite estimate of its basis limit in a vacuum, with ωB97M-V's solvation energy added: Hartree–Fock in quadruple zeta, MP2's correlation extrapolated from triple and quadruple zeta (both by PySCF), and Psi4's DLPNO-CCSD(T) less its local MP2 in triple zeta, with its normal cut-offs, but for a tight one on pairs and looser ones on triples. The bases are jun-cc-pV(n+d)Z for H, B to F and Al to Cl, cc-pwCVnZ for the d block, and aug-cc-pwCVnZ less its highest diffuse shell for the heavier p block, with core potentials from Cu on. The d block's outer cores and the heavier p block's d shells are correlated, and other cores are frozen. On 14 small reactions of ours, the local approximation was 0.014 eV (0.6% of their mean size) from canonical CCSD(T) on average, and at most 0.04 eV (3%), and bound every complex a little too weakly.", "charges_and_bond_orders": "Charges, Wiberg's bond orders (both in intrinsic atomic orbitals) and frontier levels are ωB97M-V's in SMD. Atoms are numbered by their lines in that point's own structure, and angles are in degrees.", "free_energies": "A free energy adds to each method's energy the zero-point and thermal terms of a rigid rotor and harmonic oscillator, with Grimme's free-rotor entropy for soft modes, at 1 mol/L. Each state is the lowest arrangement that was found for it, with no symmetry number or entropy of conformers, so values are for one bond. Changes of conformer and of hydrogen bonds, the moves of protons away from an intermediate's centre or within the reactants' and products' complexes, and a metal's uptake of water are all taken to be fast.", "barriers_and_rates": "The barrier is the largest rise in free energy along the path, from the separate reactants, their complex, or any intermediate that is reached before that rise's top. B3LYP-D4, with estimated thermal terms, judges which minima off the path are so reached. But where such a minimum seemed deep enough to raise the barrier, and its way in lay within about 30 kJ/mol of that top, ωB97M-V at 25 °C settles it for all methods. Every method's barrier is along the path that is lowest by ωB97M-V, which needn't be its own lowest. Rates are Eyring's, with no tunnelling or recrossing. The continuum is that of pure water at 25 °C at every temperature, which is a rough stand-in for a hot or concentrated bath, and its own entropy is counted in the energy. Bringing molecules together costs a gas's entropy here, so a barrier from the separate reactants probably grows too fast with temperature, by roughly 15 kJ/mol in 100 K, and these rates give no reliable activation energy."}, "known_errors": "These calculations missed their check against measurements, in every method. On 31 measured rates of molecules in water, ωB97M-V's barriers are 13 kJ/mol (17%) off on average, which is over a hundredfold in rate. It orders 49 of 53 clearly different pairs of molecules' rates rightly, but its differences are about as far off as the measured ones are large. Against 19 etch rates of Si, Ge and their compounds, each taken as one site's barrier, it's 27 kJ/mol (30%) off, and orders only 16 of 21 clear pairs rightly, so it doesn't predict selectivities. Its 22 activation energies are 30 kJ/mol (51%) too low on average. No molecule tested an oxidation, fluoride's attack on Si, or any bond of Si or Ge but Si–O, and nothing tested HfO₂, ZrO₂, a low-k film or any III–V compound but AlN. For metals, ωB97M-V's barriers are 15 kJ/mol (29%) too low on average for eight exchanges on dissolved Al and Ga. Against nine etch rates of metals' oxides they are 44 (54%) too low, and order only 8 of 14 clear pairs rightly. In our own tests, three new searches in place of the one, with an earlier and less thorough way of following them up, moved 102 barriers by 4 kJ/mol (6%) on average, 13 of them by over 10, and by at most 26. Converging and vibrating the structures again in a triple-zeta basis on every atom moved 21 smaller cases' barriers by 1.2 kJ/mol (1.4%) on average, and by at most 4. The forces leave out the grid's response. Adding it, on a finer grid, moved 34 structures' free energies by 0.3 kJ/mol on average (0.4% of a typical barrier), and by at most 3.", "separate_reactants": {"about": "The zero of every level is the cluster alone at 1 mol/L, and the etchant together with its waters at 1 mol/L, each in the continuum. The cluster's form has NH₃(Al) and OH(Al) in place of the named form's NH₂(Al) and OH₂(Al), since none was found that is clearly lower by ωB97M-V. Its metal has taken up no more water there, so the other levels include any that it then binds.", "cluster": {"centre": "Al2", "centre's_charge": 1.27, "centre's_neighbours": [{"atoms": "Al2–N1", "group": "NH₃, which leaves", "length_ang": 1.938, "bond_order": 0.41, "charge": -0.83, "hydrogen_bonds_accepted": 0}, {"atoms": "Al2–O3", "group": "OH", "length_ang": 1.726, "bond_order": 0.66, "charge": -0.99, "hydrogen_bonds_accepted": 0, "angle_from_the_leaving_atom": 103}, {"atoms": "Al2–Cl4", "group": "Cl", "length_ang": 2.162, "bond_order": 0.79, "charge": -0.48, "hydrogen_bonds_accepted": 0, "angle_from_the_leaving_atom": 106}, {"atoms": "Al2–Cl5", "group": "Cl", "length_ang": 2.162, "bond_order": 0.79, "charge": -0.48, "hydrogen_bonds_accepted": 0, "angle_from_the_leaving_atom": 106}], "highest_filled_eV": -10.647, "lowest_empty_eV": 0.465}, "etchant_with_its_waters": {"molecules": "HF + 3 H₂O", "highest_filled_eV": -11.694}}, "mechanism": "binding first: the metal takes a new group, beside its waters or in place of one, and the bond breaks afterwards", "lowest_path_found": [{"point": "the reactants' complex", "molecules": "AlH₉NO₃Cl₂⁺ + F⁻ + H₂O", "free_energy_at_25_C_kJ_per_mol": {"ωB97M-V": -20.1, "PBE0-D3(BJ)": -11.6, "r²SCAN-D4": -21.9, "LC-ωPBE-D3(BJ)": -17.6, "CCSD(T)": -10.9, "ωB97M-V in C-PCM": -25.9}, "energy_without_thermal_terms_by_ωB97M-V_kJ_per_mol": -91.9, "centre": "Al2", "centre's_charge": 1.22, "centre's_neighbours": [{"atoms": "Al2–N5", "group": "NH₃, which leaves", "length_ang": 2.007, "bond_order": 0.37, "charge": -0.81, "hydrogen_bonds_accepted": 0}, {"atoms": "Al2–O1", "group": "OH₂", "length_ang": 1.953, "bond_order": 0.35, "charge": -0.73, "hydrogen_bonds_accepted": 0, "angle_from_the_leaving_atom": 90}, {"atoms": "Al2–Cl3", "group": "Cl", "length_ang": 2.297, "bond_order": 0.64, "charge": -0.57, "hydrogen_bonds_accepted": 0, "angle_from_the_leaving_atom": 90}, {"atoms": "Al2–Cl4", "group": "Cl", "length_ang": 2.296, "bond_order": 0.64, "charge": -0.56, "hydrogen_bonds_accepted": 0, "angle_from_the_leaving_atom": 92}, {"atoms": "Al2–O8", "group": "OH₂", "length_ang": 1.981, "bond_order": 0.34, "charge": -0.73, "hydrogen_bonds_accepted": 0, "angle_from_the_leaving_atom": 87}, {"atoms": "Al2–O9", "group": "OH₂", "length_ang": 1.942, "bond_order": 0.36, "charge": -0.72, "hydrogen_bonds_accepted": 0, "angle_from_the_leaving_atom": 177}]}, {"point": "saddle 1", "what": "Between the two ends of its descents, Al2–F6 forms.", "unstable_mode_per_cm": "132i", "that_mode_mostly_changes": ["Al2–F6"], "free_energy_at_25_C_kJ_per_mol": {"ωB97M-V": 36.1, "PBE0-D3(BJ)": 39.5, "r²SCAN-D4": 30.9, "LC-ωPBE-D3(BJ)": 37.4, "CCSD(T)": 45.6, "ωB97M-V in C-PCM": 34.2}, "energy_without_thermal_terms_by_ωB97M-V_kJ_per_mol": -32.5, "centre": "Al2", "centre's_charge": 1.21, "centre's_neighbours": [{"atoms": "Al2–N5", "group": "NH₃, which leaves", "length_ang": 1.969, "bond_order": 0.4, "charge": -0.82, "hydrogen_bonds_accepted": 0}, {"atoms": "Al2–O1", "group": "OH₂", "length_ang": 1.937, "bond_order": 0.37, "charge": -0.73, "hydrogen_bonds_accepted": 0, "angle_from_the_leaving_atom": 86}, {"atoms": "Al2–Cl3", "group": "Cl", "length_ang": 2.206, "bond_order": 0.73, "charge": -0.51, "hydrogen_bonds_accepted": 0, "angle_from_the_leaving_atom": 103}, {"atoms": "Al2–Cl4", "group": "Cl", "length_ang": 2.236, "bond_order": 0.72, "charge": -0.51, "hydrogen_bonds_accepted": 0, "angle_from_the_leaving_atom": 151}, {"atoms": "Al2–F6", "group": "F", "length_ang": 2.81, "bond_order": 0.1, "charge": -0.69, "hydrogen_bonds_accepted": 2, "angle_from_the_leaving_atom": 67}, {"atoms": "Al2–O8", "group": "OH₂", "length_ang": 1.94, "bond_order": 0.36, "charge": -0.73, "hydrogen_bonds_accepted": 0, "angle_from_the_leaving_atom": 86}]}, {"point": "intermediate 1", "what": "an intermediate with the bond whole, and a new group other than water on the metal", "molecules": "AlH₇NO₂Cl₂F + 2 H₂O", "free_energy_at_25_C_kJ_per_mol": {"ωB97M-V": -48.8, "PBE0-D3(BJ)": -34.3, "r²SCAN-D4": -45.0, "LC-ωPBE-D3(BJ)": -38.8, "CCSD(T)": -44.2, "ωB97M-V in C-PCM": -59.5}, "energy_without_thermal_terms_by_ωB97M-V_kJ_per_mol": -116.3, "centre": "Al2", "centre's_charge": 1.24, "centre's_neighbours": [{"atoms": "Al2–N5", "group": "NH₃, which leaves", "length_ang": 2.012, "bond_order": 0.36, "charge": -0.8, "hydrogen_bonds_accepted": 0}, {"atoms": "Al2–O1", "group": "OH₂", "length_ang": 1.952, "bond_order": 0.35, "charge": -0.71, "hydrogen_bonds_accepted": 0, "angle_from_the_leaving_atom": 177}, {"atoms": "Al2–Cl3", "group": "Cl", "length_ang": 2.341, "bond_order": 0.58, "charge": -0.6, "hydrogen_bonds_accepted": 0, "angle_from_the_leaving_atom": 90}, {"atoms": "Al2–Cl4", "group": "Cl", "length_ang": 2.311, "bond_order": 0.63, "charge": -0.58, "hydrogen_bonds_accepted": 0, "angle_from_the_leaving_atom": 91}, {"atoms": "Al2–F6", "group": "F", "length_ang": 1.779, "bond_order": 0.43, "charge": -0.67, "hydrogen_bonds_accepted": 1, "angle_from_the_leaving_atom": 91}, {"atoms": "Al2–O8", "group": "OH₂", "length_ang": 2.019, "bond_order": 0.31, "charge": -0.71, "hydrogen_bonds_accepted": 0, "angle_from_the_leaving_atom": 88}]}, {"point": "saddle 2", "what": "Between the two ends of its descents, Al2–N5 breaks and H11 moves from O1 to N5.", "unstable_mode_per_cm": "170i", "that_mode_mostly_changes": ["N5–H11", "Al2–N5"], "free_energy_at_25_C_kJ_per_mol": {"ωB97M-V": 8.6, "PBE0-D3(BJ)": 20.4, "r²SCAN-D4": 12.6, "LC-ωPBE-D3(BJ)": 18.7, "CCSD(T)": 13.4, "ωB97M-V in C-PCM": 1.9}, "energy_without_thermal_terms_by_ωB97M-V_kJ_per_mol": -50.5, "centre": "Al2", "centre's_charge": 1.24, "centre's_neighbours": [{"atoms": "Al2–N5", "group": "NH₃, which leaves", "length_ang": 2.868, "bond_order": 0.11, "charge": -0.84, "hydrogen_bonds_accepted": 1}, {"atoms": "Al2–O1", "group": "OH₂", "length_ang": 1.915, "bond_order": 0.36, "charge": -0.74, "hydrogen_bonds_accepted": 0, "angle_from_the_leaving_atom": 68}, {"atoms": "Al2–Cl3", "group": "Cl", "length_ang": 2.283, "bond_order": 0.65, "charge": -0.55, "hydrogen_bonds_accepted": 0, "angle_from_the_leaving_atom": 84}, {"atoms": "Al2–Cl4", "group": "Cl", "length_ang": 2.213, "bond_order": 0.72, "charge": -0.52, "hydrogen_bonds_accepted": 0, "angle_from_the_leaving_atom": 168}, {"atoms": "Al2–F6", "group": "F", "length_ang": 1.735, "bond_order": 0.49, "charge": -0.69, "hydrogen_bonds_accepted": 0, "angle_from_the_leaving_atom": 81}, {"atoms": "Al2–O8", "group": "OH₂", "length_ang": 1.951, "bond_order": 0.34, "charge": -0.72, "hydrogen_bonds_accepted": 0, "angle_from_the_leaving_atom": 79}], "other_changing_bonds": [{"atoms": "N5–H11", "length_ang": 1.982, "bond_order": 0.06}]}, {"point": "the products' complex", "molecules": "AlHOCl₂F⁻ + NH₄⁺ + 3 H₂O", "free_energy_at_25_C_kJ_per_mol": {"ωB97M-V": -45.5, "PBE0-D3(BJ)": -44.4, "r²SCAN-D4": -47.9, "LC-ωPBE-D3(BJ)": -41.2, "CCSD(T)": -47.2, "ωB97M-V in C-PCM": -48.7}, "energy_without_thermal_terms_by_ωB97M-V_kJ_per_mol": -104.6, "centre": "Al2", "centre's_charge": 1.28, "centre's_neighbours": [{"atoms": "Al2–N5", "group": "NH₄, which leaves", "length_ang": 3.795, "bond_order": 0, "charge": -0.61, "hydrogen_bonds_accepted": 0}, {"atoms": "Al2–O1", "group": "OH", "length_ang": 1.752, "bond_order": 0.56, "charge": -0.93, "hydrogen_bonds_accepted": 2}, {"atoms": "Al2–Cl3", "group": "Cl", "length_ang": 2.163, "bond_order": 0.79, "charge": -0.48, "hydrogen_bonds_accepted": 0}, {"atoms": "Al2–Cl4", "group": "Cl", "length_ang": 2.17, "bond_order": 0.77, "charge": -0.49, "hydrogen_bonds_accepted": 0}, {"atoms": "Al2–F6", "group": "F", "length_ang": 1.713, "bond_order": 0.5, "charge": -0.64, "hydrogen_bonds_accepted": 1}]}], "barrier": {"at_25_C_kJ_per_mol": {"ωB97M-V": 57.4, "PBE0-D3(BJ)": 54.7, "r²SCAN-D4": 57.6, "LC-ωPBE-D3(BJ)": 57.6, "CCSD(T)": 57.6, "ωB97M-V in C-PCM": 61.4}, "range_over_the_methods_kJ_per_mol": 6.7, "that_range_as_percent_of_ωB97M-V's_barrier": 12, "by_ωB97M-V_it_runs": "from intermediate 1 to saddle 2", "its_parts_by_ωB97M-V_kJ_per_mol": {"energy_in_a_vacuum": 100.9, "the_continuum": -35.0, "zero_point_energy": -7.0, "thermal_enthalpy": 0.7, "minus_T_times_entropy": -2.1}, "the_same_rise_by_the_structures'_B3LYP-D4_kJ_per_mol": 52.9}, "rates": [{"celsius": 25, "barrier_by_ωB97M-V_kJ_per_mol": 57.4, "log10_of_the_rate_per_second_with_1_mol_per_L_of_etchant": {"ωB97M-V": 2.7, "PBE0-D3(BJ)": 3.2, "r²SCAN-D4": 2.7, "LC-ωPBE-D3(BJ)": 2.7, "CCSD(T)": 2.7, "ωB97M-V in C-PCM": 2.0}}, {"celsius": 80, "barrier_by_ωB97M-V_kJ_per_mol": 57.5, "log10_of_the_rate_per_second_with_1_mol_per_L_of_etchant": {"ωB97M-V": 4.4, "PBE0-D3(BJ)": 4.8, "r²SCAN-D4": 4.3, "LC-ωPBE-D3(BJ)": 4.3, "CCSD(T)": 4.3, "ωB97M-V in C-PCM": 3.8}}], "net_reaction": {"about": "That bond's reaction with the neutral reagent, between separate molecules in the continuum with no explicit water, each at 1 mol/L but for water, which is pure. The form of [NH2][Al](<-[OH2])([Cl])[Cl] that is used has NH₃(Al) and OH(Al) in place of the named form's NH₂(Al) and OH₂(Al), since none was found that is clearly lower by ωB97M-V. Against eight measured equilibria, ωB97M-V's net reactions are 28 kJ/mol (109%) too favourable for the four in which HF replaces a borate's OH, and 6 (47%) off on average for the rest. Against the NBS tables (Wagman et al., J. Phys. Chem. Ref. Data 11, Suppl. 2, 1982), ωB97M-V in SMD hydrates a lone HF 14 kJ/mol (43%) too weakly, and a water 4 kJ/mol (16%) too strongly, which by itself makes the side with HF too high.", "smiles": "F + [NH2][Al](<-[OH2])([Cl])[Cl] >> N + [OH2]->[Al]([F])([Cl])[Cl]", "free_energy_at_25_C_kJ_per_mol": {"ωB97M-V": -18.2, "PBE0-D3(BJ)": -12.4, "r²SCAN-D4": -18.9, "LC-ωPBE-D3(BJ)": -12.4, "CCSD(T)": -19.5, "ωB97M-V in C-PCM": -10.8}, "energy_without_thermal_terms_by_ωB97M-V_kJ_per_mol": -12.4}, "starts_in_the_search": 11032, "series": ["AlCl₂(H₂O) bound to an element of group V, in which what changes is the group that leaves", "AlCl₂(H₂O)–NH₂ with each etchant"], "structures_ang": {"the separate cluster": ["N 1.136 0.168 0.560", "Al -0.646 -0.228 -0.090", "O -0.707 0.597 -1.605", "Cl -1.999 0.516 1.423", "Cl -0.759 -2.384 -0.210", "H 1.861 -0.151 -0.095", "H 1.346 -0.273 1.464", "H 1.283 1.177 0.685", "H -1.516 0.578 -2.133"], "the reactants' complex": ["O 1.110 1.022 -0.192", "Al -0.526 0.224 -0.900", "Cl 0.206 0.643 -3.037", "Cl -2.492 -0.826 -1.451", "N -1.424 2.017 -0.838", "F 1.217 0.293 2.197", "O 1.842 -2.040 1.231", "O -0.990 0.027 1.016", "O 0.382 -1.493 -0.855", "H 1.917 0.906 -0.719", "H 1.324 0.795 0.776", "H -0.748 2.783 -0.755", "H -1.972 2.204 -1.682", "H 1.489 -2.757 1.779", "H -2.065 2.105 -0.045", "H 1.665 -1.200 1.737", "H -1.513 -0.756 1.248", "H -0.200 0.072 1.648", "H -0.151 -2.261 -1.116", "H 0.930 -1.760 -0.043"], "saddle 1": ["O 1.469 1.573 -0.258", "Al 0.961 0.000 0.750", "Cl 2.206 0.447 2.515", "Cl 2.207 -1.302 -0.574", "N -0.713 0.959 1.147", "F -0.971 -0.287 -1.270", "O -1.863 -2.274 0.008", "O 0.087 -1.556 1.513", "O -0.091 1.856 -2.274", "H 2.405 1.620 -0.513", "H 0.928 1.777 -1.107", "H -1.354 0.785 0.361", "H -0.697 -1.952 0.981", "H -0.593 1.972 1.231", "H -1.711 -3.105 -0.468", "H 0.673 -2.300 1.729", "H -1.588 -1.537 -0.623", "H -1.174 0.636 2.002", "H -0.512 0.978 -2.016", "H 0.334 1.709 -3.133"], "intermediate 1": ["O -1.783 0.119 0.432", "Al -0.573 -0.161 -1.073", "Cl -1.465 1.770 -2.051", "Cl -2.057 -1.602 -2.102", "N 0.713 -0.362 -2.607", "F 0.251 -1.441 -0.153", "O 1.604 -0.412 1.860", "O 0.758 1.098 -0.225", "O -0.813 0.367 2.860", "H -1.420 0.213 1.371", "H -2.419 0.841 0.302", "H 0.271 -0.195 -3.514", "H 1.192 0.767 0.600", "H 1.508 0.281 -2.544", "H 2.493 -0.690 2.127", "H 0.460 2.006 -0.060", "H 1.270 -1.080 1.218", "H 1.104 -1.309 -2.641", "H 0.113 0.060 2.723", "H -1.208 -0.269 3.477"], "saddle 2": ["O 0.381 1.201 0.729", "Al -1.176 0.145 1.086", "Cl -3.271 -0.602 0.569", "Cl -0.386 -1.201 2.656", "N -1.625 2.015 -1.041", "F -1.813 1.469 2.009", "O 2.718 0.207 0.120", "O -0.624 -0.921 -0.452", "O 1.681 -2.253 -0.527", "H 1.725 -2.979 0.117", "H 0.055 1.746 -0.024", "H -1.825 2.999 -0.844", "H -2.532 1.543 -1.079", "H -1.303 -1.543 -0.761", "H 2.513 -0.733 -0.086", "H 3.297 0.183 0.899", "H 1.277 0.806 0.480", "H 0.252 -1.407 -0.477", "H -1.246 1.977 -1.991", "H 1.899 -2.652 -1.385"], "the products' complex": ["O -0.579 -1.696 0.615", "Al 0.141 -2.096 -0.931", "Cl -0.237 -4.145 -1.512", "Cl 2.272 -1.691 -0.874", "N 0.963 0.260 1.929", "F -0.530 -1.059 -2.118", "O -0.918 1.575 -1.592", "O -2.312 0.518 0.673", "O 1.292 2.178 -0.087", "H 0.532 2.007 -0.696", "H 0.387 -0.512 1.518", "H 1.860 -0.112 2.257", "H 0.466 0.679 2.722", "H -1.766 -0.299 0.673", "H -1.210 2.115 -2.342", "H -0.792 0.668 -1.942", "H -0.828 -2.411 1.217", "H -1.955 1.025 -0.083", "H 1.130 0.991 1.192", "H 2.084 2.005 -0.618"]}, "run_times": ["search by a learned potential (OrbMol-v2) plus a model of solvation, 7 runs (9 to 20 atoms): 17 to 1,196 s each on 16 vCPUs (AMD EPYC, Intel Xeon).", "convergence of saddles, with the descents to their ends, by B3LYP-D4 in C-PCM water, in PySCF, 3 runs (20 atoms): 498 to 540 s each on 8 vCPUs (AMD EPYC, Intel Xeon).", "relaxation of the lowest candidates by B3LYP-D4 in C-PCM water, in PySCF, 3 runs (20 atoms): 240 to 314 s each on 8 vCPUs (AMD EPYC, Intel Xeon).", "vibrations by B3LYP-D4 in C-PCM water, in PySCF, 5 runs (20 atoms): 333 to 599 s each on 16 vCPUs (AMD EPYC, Intel Xeon).", "def2-TZVPD single points in PySCF, in four functionals in SMD water, and in ωB97M-V also in C-PCM and a vacuum, 12 runs (2 to 20 atoms): 11 to 503 s each on 4 vCPUs (AMD EPYC, Intel Xeon).", "search by a learned potential (OrbMol-v2) plus a model of solvation, 4 runs (2 to 9 atoms): 11 to 181 s each on 4 vCPUs (AMD EPYC).", "relaxation of the lowest candidates by B3LYP-D4 in C-PCM water, in PySCF, 9 runs (2 to 11 atoms): 12 to 117 s each on 4 vCPUs (AMD EPYC, Intel Xeon).", "vibrations by B3LYP-D4 in C-PCM water, in PySCF, 6 runs (2 to 11 atoms): 7 to 131 s each on 4 vCPUs (AMD EPYC, Intel Xeon)."]}